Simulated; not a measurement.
{"material": "β-Ga₂O₃/β-AlGaO₃ on β-AlIn₀.₂₅Ga₀.₇₅O₃(−201)", "family": "junctions of β-Ga₂O₃'s alloys", "design": {"substrate": "beta-AlIn0.25Ga0.75O3", "face": "-201", "first": "beta-Ga2O3", "second": "beta-AlGaO3"}, "junction": "β-Ga₂O₃/β-AlGaO₃ on β-AlIn₀.₂₅Ga₀.₇₅O₃(−201)", "structure": "β-gallia", "substrate": "β-AlIn₀.₂₅Ga₀.₇₅O₃", "face": "(−201)", "method": {"program": "dft", "version": "0.2.0 for most permittivities and relaxations of superlattices", "settings": "PAW at 520 eV. Each layer is relaxed in r²SCAN as a strained bulk crystal. Its band edges are those of a dielectric-dependent hybrid, which is PBE0 with its share of exact exchange set once to the inverse of the layer's electronic permittivity in r²SCAN. r²SCAN adds the shifts from a finer k-mesh and from spin–orbit coupling. The potentials at the atoms of an r²SCAN superlattice line up the two layers, whose middles are held while the interfaces relax, and the barriers are the mean of its two interfaces'."}, "check_against_measurements": {"summary": "The barrier for electrons was compared with 10 measured junctions of β-(Al,Ga)₂O₃ on β-Ga₂O₃ (Bhuiyan et al., 2020, 2021 and 2023; Wakabayashi et al., 2018), each a valence offset from photoemission plus measured gaps, with up to 52% Al, which was rounded to eighths. Its mean error was 0.07 eV in a value and 0.12 eV in a change between two junctions, but nine of the ten come from one laboratory and are uncertain by 0.15 to 0.2 eV, and four are on (100), which isn't offered here since its calculated value depends by up to 0.2 eV on where the alloy's cell is cut. The barrier for holes, on which the type of alignment rests, failed its check, and the face's effect, alloys with In or more Al, other substrates and the gaps are unchecked.", "properties": {"barrier for electrons": {"bar": "met", "least_change_taken_as_resolved": "0.2 eV"}}, "failed": {"barrier for holes": "an error in a change of 0.133 eV, against a bar of 0.06 and 0.125 for predicting no change"}}, "warnings": "An alloy is one small ordered cell, the interfaces are undoped, and the atoms don't vibrate. Whether a layer could be grown, or would relax its strain, separate or take another structure, is untested.", "definitions": "The barrier for electrons is the second layer's conduction edge less the first's, and that for holes is the first's valence edge less the second's. Of the four methods, the last is the result, and the only one that the check against measurements speaks of. The substrate only sets the lattice in the plane. Strain is positive under tension, against a lattice that in an alloy is interpolated linearly between calculated ones.", "barriers_from_the_first_layer_into_the_second_eV": {"r²SCAN": {"electrons": 0.783, "holes": -0.065}, "HSE06": {"electrons": 0.732, "holes": -0.049}, "dielectric-dependent hybrid": {"electrons": 0.855, "holes": 0.165}, "that hybrid with spin–orbit coupling": {"electrons": 0.855, "holes": 0.164}}, "calculated_alignment": "straddling (type I)", "layers": [{"material": "β-Ga₂O₃", "is_an_ordered_model_of_an_alloy": false, "strains_along_the_cell_vectors_in_the_plane_percent": [-0.11, -0.59], "principal_strains_in_the_plane_percent": [-0.59, -0.11], "strain_along_the_growth_percent": 0.25, "mean_bonds_A": {"Ga–O": 1.994, "Ga–O in tetrahedra": 1.842}, "electronic_permittivity_r2scan": 3.76, "share_of_exact_exchange": 0.266, "orbitals_of_the_edges_r2scan": {"valence": {"O 2p": 0.986, "Ga 3d": 0.007}, "conduction": {"O 2s": 0.319, "O 2p": 0.009, "Ga 4s": 0.658, "Ga 4p": 0.013}}, "gap_eV": {"r²SCAN": 3.054, "HSE06": 4.212, "dielectric-dependent hybrid": 5.1, "that hybrid with spin–orbit coupling": 5.101}, "structure_before_relaxing_A": {"symbols": ["O", "O", "O", "O", "O", "O", "O", "O", "O", "O", "O", "O", "Ga", "Ga", "Ga", "Ga", "Ga", "Ga", "Ga", "Ga"], "cell": [[14.720552, 0.0, 0.0], [0.0, 3.021, 0.0], [3.433867, 0.0, 4.700625]], "positions": [[3.291805, 0.0, 1.020036], [10.652081, 1.5105, 1.020036], [13.047112, 0.0, 1.034138], [5.686836, 1.5105, 1.034138], [8.211368, 0.0, 1.245666], [15.571644, 1.5105, 1.245666], [9.94305, 0.0, 3.454959], [2.582774, 1.5105, 3.454959], [5.107307, 0.0, 3.666488], [12.467583, 1.5105, 3.666488], [14.862614, 0.0, 3.680589], [7.502338, 1.5105, 3.680589], [5.025591, 0.0, 0.028204], [12.385867, 1.5105, 0.028204], [13.128828, 0.0, 4.672421], [5.768552, 1.5105, 4.672421], [14.717741, 0.0, 1.809741], [7.357465, 1.5105, 1.809741], [3.436678, 0.0, 2.890884], [10.796954, 1.5105, 2.890884]]}, "structure_after_relaxing_A": {"symbols": ["O", "O", "O", "O", "O", "O", "O", "O", "O", "O", "O", "O", "Ga", "Ga", "Ga", "Ga", "Ga", "Ga", "Ga", "Ga"], "cell": [[14.720552, 0.0, 0.0], [0.0, 3.021, 0.0], [3.414847, 0.0, 4.702245]], "positions": [[3.290864, -0.0, 1.018733], [10.65114, 1.5105, 1.018733], [13.049303, -0.0, 1.036139], [5.689027, 1.5105, 1.036139], [8.207311, -0.0, 1.239402], [15.567587, 1.5105, 1.239402], [9.928087, -0.0, 3.462843], [2.567811, 1.5105, 3.462843], [5.086096, -0.0, 3.666106], [12.446372, 1.5105, 3.666106], [14.844535, -0.0, 3.683512], [7.484259, 1.5105, 3.683512], [5.034972, -0.0, 0.012281], [12.395248, 1.5105, 0.012281], [13.100426, -0.0, 4.689965], [5.74015, 1.5105, 4.689965], [14.704498, -0.0, 1.822588], [7.344222, 1.5105, 1.822588], [3.4309, -0.0, 2.879658], [10.791176, 1.5105, 2.879658]]}}, {"material": "β-AlGaO₃", "is_an_ordered_model_of_an_alloy": true, "strains_along_the_cell_vectors_in_the_plane_percent": [1.79, 1.58], "principal_strains_in_the_plane_percent": [1.58, 1.79], "strain_along_the_growth_percent": -1.24, "mean_bonds_A": {"Al–O": 1.95, "Ga–O in tetrahedra": 1.852}, "electronic_permittivity_r2scan": 3.37, "share_of_exact_exchange": 0.297, "orbitals_of_the_edges_r2scan": {"valence": {"O 2p": 0.983, "Ga 3d": 0.01}, "conduction": {"O 2s": 0.307, "O 2p": 0.056, "Al 3s": 0.211, "Ga 4s": 0.423}}, "gap_eV": {"r²SCAN": 3.771, "HSE06": 4.894, "dielectric-dependent hybrid": 6.119, "that hybrid with spin–orbit coupling": 6.12}, "structure_before_relaxing_A": {"symbols": ["O", "O", "O", "O", "O", "O", "O", "O", "O", "O", "O", "O", "Al", "Al", "Al", "Al", "Ga", "Ga", "Ga", "Ga"], "cell": [[14.720552, 0.0, 0.0], [0.0, 3.021, 0.0], [3.337376, 0.0, 4.567713]], "positions": [[3.270866, 0.0, 0.991194], [10.631142, 1.5105, 0.991194], [13.025884, 0.0, 1.004897], [5.665608, 1.5105, 1.004897], [8.185798, 0.0, 1.210444], [15.546074, 1.5105, 1.210444], [9.872129, 0.0, 3.357269], [2.511854, 1.5105, 3.357269], [5.032044, 0.0, 3.562816], [12.39232, 1.5105, 3.562816], [14.787062, 0.0, 3.576519], [7.426786, 1.5105, 3.576519], [5.025012, 0.0, 0.027406], [12.385288, 1.5105, 0.027406], [13.032916, 0.0, 4.540306], [5.67264, 1.5105, 4.540306], [14.680592, 0.0, 1.758569], [7.320316, 1.5105, 1.758569], [3.377336, 0.0, 2.809143], [10.737612, 1.5105, 2.809143]]}, "structure_after_relaxing_A": {"symbols": ["O", "O", "O", "O", "O", "O", "O", "O", "O", "O", "O", "O", "Al", "Al", "Al", "Al", "Ga", "Ga", "Ga", "Ga"], "cell": [[14.720552, 0.0, 0.0], [0.0, 3.021, 0.0], [3.43827, 0.0, 4.556545]], "positions": [[3.317929, -0.0, 0.969658], [10.678205, 1.5105, 0.969658], [13.039715, -0.0, 0.952361], [5.679439, 1.5105, 0.952361], [8.260911, -0.0, 1.164442], [15.621187, 1.5105, 1.164442], [9.897911, -0.0, 3.392103], [2.537635, 1.5105, 3.392103], [5.119107, -0.0, 3.604184], [12.479383, 1.5105, 3.604184], [14.840893, -0.0, 3.586887], [7.480617, 1.5105, 3.586887], [5.002753, -0.0, 0.014191], [12.363029, 1.5105, 0.014191], [13.156069, -0.0, 4.542354], [5.795793, 1.5105, 4.542354], [14.715289, -0.0, 1.716556], [7.355013, 1.5105, 1.716556], [3.443533, -0.0, 2.839988], [10.803809, 1.5105, 2.839988]]}}], "superlattice": {"thicknesses_A": {"β-AlGaO₃": 13.7, "β-Ga₂O₃": 14.1}, "atoms_held": [1, 4, 7, 10, 13, 16, 19, 22, 25, 28, 31, 34, 37, 40, 43, 46, 49, 52, 55, 58, 61, 64, 67, 70, 73, 76, 79, 82, 85, 88, 91, 94, 97, 100, 103, 106, 109, 112, 115, 118], "structure_before_relaxing_A": {"symbols": ["O", "O", "O", "O", "O", "O", "O", "O", "O", "O", "O", "O", "O", "O", "O", "O", "O", "O", "O", "O", "O", "O", "O", "O", "O", "O", "O", "O", "O", "O", "O", "O", "O", "O", "O", "O", "Al", "Al", "Al", "Al", "Al", "Al", "Al", "Al", "Al", "Al", "Al", "Al", "Ga", "Ga", "Ga", "Ga", "Ga", "Ga", "Ga", "Ga", "Ga", "Ga", "Ga", "Ga", "O", "O", "O", "O", "O", "O", "O", "O", "O", "O", "O", "O", "O", "O", "O", "O", "O", "O", "O", "O", "O", "O", "O", "O", "O", "O", "O", "O", "O", "O", "O", "O", "O", "O", "O", "O", "Ga", "Ga", "Ga", "Ga", "Ga", "Ga", "Ga", "Ga", "Ga", "Ga", "Ga", "Ga", "Ga", "Ga", "Ga", "Ga", "Ga", "Ga", "Ga", "Ga", "Ga", "Ga", "Ga", "Ga"], "cell": [[14.720552, 0.0, 0.0], [0.0, 3.021, 0.0], [5.838799, 0.0, 27.77637]], "positions": [[3.317929, 0.0, 0.969658], [6.756199, 0.0, 5.526203], [10.194469, 0.0, 10.082748], [10.678205, 1.5105, 0.969658], [14.116475, 1.5105, 5.526203], [2.834193, 1.5105, 10.082748], [13.039715, 0.0, 0.952361], [1.757433, 0.0, 5.508906], [5.195703, 0.0, 10.065451], [5.679439, 1.5105, 0.952361], [9.117709, 1.5105, 5.508906], [12.555979, 1.5105, 10.065451], [8.260911, 0.0, 1.164442], [11.699181, 0.0, 5.720987], [15.137451, 0.0, 10.277532], [0.900635, 1.5105, 1.164442], [4.338905, 1.5105, 5.720987], [7.777175, 1.5105, 10.277532], [9.897911, 0.0, 3.392103], [13.336181, 0.0, 7.948648], [16.774451, 0.0, 12.505193], [2.537635, 1.5105, 3.392103], [5.975905, 1.5105, 7.948648], [9.414175, 1.5105, 12.505193], [5.119107, 0.0, 3.604184], [8.557377, 0.0, 8.160729], [11.995647, 0.0, 12.717274], [12.479383, 1.5105, 3.604184], [15.917653, 1.5105, 8.160729], [4.635371, 1.5105, 12.717274], [14.840893, 0.0, 3.586887], [3.558611, 0.0, 8.143432], [6.996881, 0.0, 12.699977], [7.480617, 1.5105, 3.586887], [10.918887, 1.5105, 8.143432], [14.357157, 1.5105, 12.699977], [5.002753, 0.0, 0.014191], [8.441023, 0.0, 4.570736], [11.879293, 0.0, 9.127281], [12.363029, 1.5105, 0.014191], [1.080747, 1.5105, 4.570736], [4.519017, 1.5105, 9.127281], [13.156069, 0.0, 4.542354], [16.594339, 0.0, 9.098899], [5.312057, 0.0, 13.655444], [5.795793, 1.5105, 4.542354], [9.234063, 1.5105, 9.098899], [12.672333, 1.5105, 13.655444], [14.715289, 0.0, 1.716556], [3.433007, 0.0, 6.273101], [6.871277, 0.0, 10.829646], [7.355013, 1.5105, 1.716556], [10.793283, 1.5105, 6.273101], [14.231553, 1.5105, 10.829646], [3.443533, 0.0, 2.839988], [6.881803, 0.0, 7.396533], [10.320073, 0.0, 11.953078], [10.803809, 1.5105, 2.839988], [14.242079, 1.5105, 7.396533], [2.959797, 1.5105, 11.953078], [13.605674, 0.0, 14.688368], [17.020521, 0.0, 19.390613], [5.714816, 0.0, 24.092858], [6.245398, 1.5105, 14.688368], [9.660245, 1.5105, 19.390613], [13.075092, 1.5105, 24.092858], [8.643561, 0.0, 14.705774], [12.058408, 0.0, 19.408019], [15.473255, 0.0, 24.110264], [16.003837, 1.5105, 14.705774], [4.698132, 1.5105, 19.408019], [8.112979, 1.5105, 24.110264], [3.801569, 0.0, 14.909037], [7.216416, 0.0, 19.611282], [10.631263, 0.0, 24.313527], [11.161845, 1.5105, 14.909037], [14.576692, 1.5105, 19.611282], [17.991539, 1.5105, 24.313527], [5.522345, 0.0, 17.132478], [8.937192, 0.0, 21.834723], [12.352039, 0.0, 26.536968], [12.882621, 1.5105, 17.132478], [16.297468, 1.5105, 21.834723], [19.712315, 1.5105, 26.536968], [15.400906, 0.0, 17.335741], [18.815753, 0.0, 22.037986], [7.510048, 0.0, 26.740231], [8.04063, 1.5105, 17.335741], [11.455477, 1.5105, 22.037986], [14.870324, 1.5105, 26.740231], [10.438793, 0.0, 17.353147], [13.85364, 0.0, 22.055392], [17.268487, 0.0, 26.757637], [17.799069, 1.5105, 17.353147], [6.493364, 1.5105, 22.055392], [9.908211, 1.5105, 26.757637], [15.349782, 0.0, 13.681916], [4.044077, 0.0, 18.384161], [7.458924, 0.0, 23.086406], [7.989506, 1.5105, 13.681916], [11.404353, 1.5105, 18.384161], [14.8192, 1.5105, 23.086406], [8.694684, 0.0, 18.3596], [12.109531, 0.0, 23.061845], [15.524378, 0.0, 27.76409], [16.05496, 1.5105, 18.3596], [19.469807, 1.5105, 23.061845], [8.164102, 1.5105, 27.76409], [10.298756, 0.0, 15.492223], [13.713603, 0.0, 20.194468], [17.12845, 0.0, 24.896713], [17.659032, 1.5105, 15.492223], [6.353327, 1.5105, 20.194468], [9.768174, 1.5105, 24.896713], [13.74571, 0.0, 16.549293], [17.160557, 0.0, 21.251538], [5.854852, 0.0, 25.953783], [6.385434, 1.5105, 16.549293], [9.800281, 1.5105, 21.251538], [13.215128, 1.5105, 25.953783]]}, "structure_after_relaxing_A": {"symbols": ["O", "O", "O", "O", "O", "O", "O", "O", "O", "O", "O", "O", "O", "O", "O", "O", "O", "O", "O", "O", "O", "O", "O", "O", "O", "O", "O", "O", "O", "O", "O", "O", "O", "O", "O", "O", "Al", "Al", "Al", "Al", "Al", "Al", "Al", "Al", "Al", "Al", "Al", "Al", "Ga", "Ga", "Ga", "Ga", "Ga", "Ga", "Ga", "Ga", "Ga", "Ga", "Ga", "Ga", "O", "O", "O", "O", "O", "O", "O", "O", "O", "O", "O", "O", "O", "O", "O", "O", "O", "O", "O", "O", "O", "O", "O", "O", "O", "O", "O", "O", "O", "O", "O", "O", "O", "O", "O", "O", "Ga", "Ga", "Ga", "Ga", "Ga", "Ga", "Ga", "Ga", "Ga", "Ga", "Ga", "Ga", "Ga", "Ga", "Ga", "Ga", "Ga", "Ga", "Ga", "Ga", "Ga", "Ga", "Ga", "Ga"], "cell": [[14.720552, 0.0, 0.0], [0.0, 3.021, 0.0], [5.838799, 0.0, 27.77637]], "positions": [[3.359514, -0.0, 0.958989], [6.756199, 0.0, 5.526203], [10.198306, 0.0, 10.076864], [10.71979, 1.5105, 0.958989], [14.116475, 1.5105, 5.526203], [2.83803, 1.5105, 10.076864], [13.044307, 0.0, 0.918103], [1.757433, 0.0, 5.508906], [5.194724, -0.0, 10.068531], [5.684031, 1.5105, 0.918103], [9.117709, 1.5105, 5.508906], [12.555, 1.5105, 10.068531], [8.21766, -0.0, 1.177878], [11.699181, 0.0, 5.720987], [15.138168, -0.0, 10.285909], [0.857384, 1.5105, 1.177878], [4.338905, 1.5105, 5.720987], [7.777892, 1.5105, 10.285909], [9.897194, 0.0, 3.383726], [13.336181, 0.0, 7.948648], [16.817702, 0.0, 12.491757], [2.536918, 1.5105, 3.383726], [5.975905, 1.5105, 7.948648], [9.457426, 1.5105, 12.491757], [5.120086, 0.0, 3.601104], [8.557377, 0.0, 8.160729], [11.991054, -0.0, 12.751532], [12.480362, 1.5105, 3.601104], [15.917653, 1.5105, 8.160729], [4.630778, 1.5105, 12.751532], [14.837056, -0.0, 3.592771], [3.558611, 0.0, 8.143432], [6.955296, 0.0, 12.710646], [7.47678, 1.5105, 3.592771], [10.918887, 1.5105, 8.143432], [14.315572, 1.5105, 12.710646], [5.027139, 0.0, -0.027861], [8.441023, 0.0, 4.570736], [11.880229, 0.0, 9.125288], [12.387415, 1.5105, -0.027861], [1.080747, 1.5105, 4.570736], [4.519953, 1.5105, 9.125288], [13.155132, -0.0, 4.544347], [16.594339, 0.0, 9.098899], [5.287671, -0.0, 13.697497], [5.794856, 1.5105, 4.544347], [9.234063, 1.5105, 9.098899], [12.647947, 1.5105, 13.697497], [14.686713, 0.0, 1.726893], [3.433007, 0.0, 6.273102], [6.869376, -0.0, 10.841041], [7.326437, 1.5105, 1.726893], [10.793283, 1.5105, 6.273102], [14.229652, 1.5105, 10.841041], [3.445434, 0.0, 2.828594], [6.881803, 0.0, 7.396534], [10.348649, -0.0, 11.942742], [10.80571, 1.5105, 2.828594], [14.242079, 1.5105, 7.396534], [2.988373, 1.5105, 11.942742], [13.567712, 0.0, 14.697272], [17.020521, 0.0, 19.390613], [5.710351, -0.0, 24.100519], [6.207436, 1.5105, 14.697272], [9.660245, 1.5105, 19.390613], [13.070627, 1.5105, 24.100519], [8.645497, -0.0, 14.736878], [12.058408, 0.0, 19.408019], [15.474565, -0.0, 24.107324], [16.005773, 1.5105, 14.736878], [4.698132, 1.5105, 19.408019], [8.114289, 1.5105, 24.107324], [3.846513, 0.0, 14.894721], [7.216416, 0.0, 19.611282], [10.629962, 0.0, 24.305693], [11.206789, 1.5105, 14.894721], [14.576692, 1.5105, 19.611282], [17.990238, 1.5105, 24.305693], [5.523647, -0.0, 17.140312], [8.937192, 0.0, 21.834723], [12.307096, -0.0, 26.551284], [12.883923, 1.5105, 17.140312], [16.297468, 1.5105, 21.834723], [19.667372, 1.5105, 26.551284], [15.399596, 0.0, 17.338681], [18.815753, 0.0, 22.037986], [7.508111, 0.0, 26.709127], [8.03932, 1.5105, 17.338681], [11.455477, 1.5105, 22.037986], [14.868387, 1.5105, 26.709127], [10.443257, 0.0, 17.345486], [13.85364, 0.0, 22.055392], [17.306449, -0.0, 26.748733], [17.803533, 1.5105, 17.345486], [6.493364, 1.5105, 22.055392], [9.946173, 1.5105, 26.748733], [15.32655, -0.0, 13.724186], [4.044077, 0.0, 18.384161], [7.458062, -0.0, 23.089091], [7.966274, 1.5105, 13.724186], [11.404353, 1.5105, 18.384161], [14.818338, 1.5105, 23.089091], [8.695547, 0.0, 18.356914], [12.109531, 0.0, 23.061845], [15.547611, 0.0, 27.721819], [16.055823, 1.5105, 18.356914], [19.469807, 1.5105, 23.061845], [8.187335, 1.5105, 27.721819], [10.330047, 0.0, 15.480551], [13.713603, 0.0, 20.194468], [17.130527, 0.0, 24.888076], [17.690323, 1.5105, 15.480551], [6.353327, 1.5105, 20.194468], [9.770251, 1.5105, 24.888076], [13.743634, -0.0, 16.557929], [17.160557, 0.0, 21.251538], [5.823562, -0.0, 25.965455], [6.383358, 1.5105, 16.557929], [9.800281, 1.5105, 21.251538], [13.183838, 1.5105, 25.965455]]}}, "run_times": ["r²SCAN relaxation of a strained layer in the DFT code, 2 runs (20 atoms): 20 to 32 s each on 16 vCPUs (AMD EPYC, Intel Xeon).", "r²SCAN bands and permittivity of a strained layer in the DFT code, 2 runs (20 atoms): 71 to 113 s each on 16 vCPUs (AMD EPYC, Intel Xeon).", "r²SCAN, HSE06, dielectric-dependent hybrid and spin–orbit levels of a strained layer in the DFT code, 2 runs (20 atoms): 28 to 34 s each on 16 vCPUs (AMD EPYC).", "r²SCAN relaxation of the superlattice (120 atoms): 44 s on 16 vCPUs (AMD EPYC)."]}